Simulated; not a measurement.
{"formula": "Rb2MnSc2S6", "space_group": "C2/m", "property": "effective masses", "method": {"name": "r²SCAN without spin–orbit coupling or phonons, as the bare bands' conductivity masses, averaged over each edge's carriers at 300 K", "program": "The DFT code and BoltzTraP2 26.3.1"}, "notes": ["A carrier's mass is the harmonic mean over directions.", "The distance to the next band is the least at one k-point, among the states within 0.1 eV of the edge.", "A density-of-states mass is that of one band with both spins which would hold as many carriers.", "The moments are held in their order, which a real crystal may have lost at 300 K. Another order, even of nearly the same energy, can halve or double a heavy mass.", "Coordinates of k are in the reciprocal axes of the conventional cell.", "The remaining notes are on the crystal's structure and ground state.", "r²SCAN can choose the wrong magnetic order, or give one to a crystal that really has none."], "caution": "Some of these results are doubtful; see the notes after them.", "structure": {"cell": {"a": 6.38, "b": 10.976, "c": 8.09, "beta": 106.16}, "sites": [["Rb", "4g", 0, 0.1718, 0], ["Mn", "2c", 0, 0, 0.5], ["Sc", "4h", 0, 0.3327, 0.5], ["S", "4i", 0.2497, 0, 0.3255], ["S", "8j", 0.2189, 0.155, 0.6762]], "relaxed_in": "r²SCAN", "starting_structure": "a calculated one from the Alexandria database"}, "values": {"electron_mass_mₑ": 3.8, "electron_masses_by_direction_mₑ": {"along b": 2.4, "at 8° from the normal to the bc plane": 3.9, "at 8° from c": 8.8}, "electron_density_of_states_mass_mₑ": 4.8, "effective_density_of_conduction_states_at_300_K_per_cm3": 2.7e+20, "conduction_bottom_at": "near k = (0.21, 0.57, 0.15)", "distance_to_the_next_conduction_band_of_its_spin_eV": 0.0, "distance_to_the_conduction_bottom_of_the_other_spin_eV": 0.59, "hole_mass_mₑ": 0.8, "hole_masses_by_direction_mₑ": {"along b": 0.47, "along a": 0.64, "normal to the ab plane": 32}, "hole_density_of_states_mass_mₑ": 1.1, "effective_density_of_valence_states_at_300_K_per_cm3": 3.1e+19, "valence_top_at": "Γ", "distance_to_the_next_valence_band_of_its_spin_eV": 0.0, "distance_to_the_valence_top_of_the_other_spin_eV": 0.07}, "ground_state": {"method": "r²SCAN", "program": "dft", "energy_above_hull_meV_per_atom": 31, "magnetic_order": "ferromagnetic", "kind_of_order_is_decided_in_this_method": false}, "notes_on_the_results": {"notes": ["The remaining notes are on the crystal's structure and ground state.", "The magnetic order is undecided, since the lowest states are too close to rank with confidence.", "Without a U, the gap in r²SCAN of a compound with moments on an open d shell can be several times too narrow."], "on_the_method": {"known_error": "We have no test on magnets or on bands as narrow as its electrons', whose masses depend strongly on the functional, and whose real carriers often hop as small polarons."}}, "run_times": {"this_property": ["r²SCAN single point with band energies, 6 runs (11 atoms, 192 k-points, spin-polarised): from 30 s (bands at 63 k-points) to 43 s (bands at 252 k-points) on 16 vCPUs (Intel Xeon), summing to 3.5 min.", "BoltzTraP2, band interpolation and Boltzmann transport (11 atoms, 6 bands, 745 irreducible k-points): 26 s on 4 vCPUs (Intel Xeon).", "Together these used 57 vCPU-minutes."]}}